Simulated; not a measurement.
{"formula": "Rb2Na2CdP2", "space_group": "R-3m", "property": "Bader charges", "method": {"name": "r²SCAN+rVV10, with Bader's analysis of the density", "program": "our DFT code", "known_error": "In our tests on over 100 crystals, our DFT code's and VASP's mean charges of an element differed by 0.01 e in the median, and by about 0.3 e at most, in perchlorates, where our DFT code's match a calculation with all the electrons."}, "notes": ["A Bader charge is not an oxidation state: in a salt it's usually smaller, and in an alloy it also counts how the atoms share the space.", "Our own script averages the atoms' charges, and gives any maximum of the density on a bond between two like atoms of a non-metal or metalloid to those atoms."], "caution": "The crystal's structure or ground state is in some doubt; see the notes after the results.", "structure": {"cell": {"a": 5.254, "c": 28.908}, "sites": [["Rb", "6c", 0, 0, 0.2044], ["Na", "6c", 0, 0, 0.3913], ["Cd", "3a", 0, 0, 0], ["P", "6c", 0, 0, 0.0824]], "relaxed_in": "r²SCAN+rVV10", "starting_structure": "a calculated one, made by putting other elements into a structure from the Materials Project or the Crystallography Open Database and relaxing it with the learned potential PET-OMat"}, "values": {"mean_charges_e": {"Rb": 0.72, "Na": 0.81, "Cd": 0.03, "P": -1.54}, "mean_basin_volumes_Å3": {"Rb": 30.8, "Na": 12.8, "Cd": 42.6, "P": 48.7}}, "ground_state": {"method": "r²SCAN+rVV10", "program": "our DFT code", "energy_above_hull_meV_per_atom": 60, "magnetic_order": "none"}, "notes_on_the_results": {"notes": ["The remaining notes are on the crystal's structure and ground state.", "At its size, the gap in r²SCAN+rVV10 is typically 20 to 40% too narrow, by our tests, and can be under half the real one."]}, "run_times": {"this_property": ["Our DFT code, r²SCAN+rVV10 single point with Bader charges (7 atoms, 196 k-points): 21 s on 4 vCPUs (Intel Xeon)."]}}